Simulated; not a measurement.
{"formula": "C22H24O8", "space_group": "P-1", "property": "band gap", "method": {"name": "HSE06, without phonons or spin–orbit coupling, but for the values that name the coupling", "program": "dft", "known_error": "In our tests on crystals of molecules or rare-gas atoms, HSE06's gap was 2 to 4.6 eV narrower than our G₀W₀'s and 3.8 narrower than one measured band gap, though 0.3 above one edge of absorption."}, "notes": ["Coordinates of k are in the reciprocal axes of the conventional cell."], "structure": {"cell": {"a": 5.316, "b": 8.121, "c": 11.255, "alpha": 82.77, "beta": 82.62, "gamma": 74.88}, "sites": [["C", "2i", 0.0093, 0.2164, 0.409], ["C", "2i", 0.0634, 0.0533, 0.1975], ["C", "2i", 0.0825, 0.2693, 0.9679], ["C", "2i", 0.1039, 0.97, 0.0834], ["C", "2i", 0.127, 0.0823, 0.9584], ["C", "2i", 0.1561, 0.8117, 0.7767], ["C", "2i", 0.1763, 0.2634, 0.5829], ["C", "2i", 0.1839, 0.7298, 0.6729], ["C", "2i", 0.2223, 0.0806, 0.3843], ["C", "2i", 0.2493, 0.0004, 0.2794], ["C", "2i", 0.4398, 0.4802, 0.2695], ["H", "2i", 0.1166, 0.3534, 0.6512], ["H", "2i", 0.2002, 0.132, 0.6252], ["H", "2i", 0.2178, 0.4346, 0.026], ["H", "2i", 0.2733, 0.8603, 0.0864], ["H", "2i", 0.3168, 0.0353, 0.9078], ["H", "2i", 0.3063, 0.7703, 0.8383], ["H", "2i", 0.3595, 0.2814, 0.5331], ["H", "2i", 0.3125, 0.5935, 0.3067], ["H", "2i", 0.3702, 0.0371, 0.4462], ["H", "2i", 0.3233, 0.3939, 0.253], ["H", "2i", 0.418, 0.8943, 0.2621], ["H", "2i", 0.4537, 0.4829, 0.8152], ["O", "2i", 0.0293, 0.6942, 0.494], ["O", "2i", 0.1206, 0.6255, 0.0577], ["O", "2i", 0.2762, 0.3099, 0.0095], ["O", "2i", 0.3849, 0.5968, 0.6422]], "relaxed_in": "r²SCAN+rVV10", "starting_structure": "a measured one from the Crystallography Open Database"}, "values": {"band_gap_eV": 4.09, "gap_type": "indirect", "valence_top_at": "zone-boundary point k = (0, 0, 0.5)", "conduction_bottom_at": "zone-boundary point k = (0.5, 0, 0)", "least_direct_gap_eV": 4.17, "least_direct_gap_at": "zone-boundary point k = (0.5, 0, 0.5)", "band_gap_with_spin_orbit_eV": 4.09}, "ground_state": {"method": "r²SCAN+rVV10", "program": "dft", "energy_above_hull_meV_per_atom": 220, "band_gap_eV": 3.2, "magnetic_order": "none"}, "notes_on_the_results": {"notes": ["Spin–orbit coupling doesn't change the gap in r²SCAN on this structure, and so is taken not to change HSE06's.", "The remaining notes are on the crystal's structure and ground state.", "Its volume ends 6% smaller than in the measured structure from which it began. The calculation leaves out thermal and zero-point expansion."]}, "run_times": {"this_property": ["HSE06 single point with band energies (54 atoms, 16 k-points, bands at 4 k-points): 23 s on 16 vCPUs (Intel Xeon).", "r²SCAN single point, 2 runs (54 atoms): 8 s (24 k-points) and 19 s (100 k-points) on 16 vCPUs (Intel Xeon).", "r²SCAN single point with band energies, 2 runs (54 atoms, 24 k-points): 11 s (bands at 51 k-points) and 15 s (bands at 110 k-points) on 16 vCPUs.", "r²SCAN+SOC single point with band energies (54 atoms, 24 k-points, with a search for the band edges over many further k-points): 22 s on 16 vCPUs (Intel Xeon).", "Together these used 26 vCPU-minutes.", "Of these, the runs added for a study of the band edges with spin–orbit coupling (methods run: r²SCAN, r²SCAN+SOC) used 20 vCPU-minutes.", "A calculation may also rest on runs that weren't added for it."]}}